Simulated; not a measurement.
{"formula": "Y2ScIr2", "space_group": "C2/m", "property": "orbital make-up of the electronic states", "method": {"name": "r²SCAN, with Löwdin's projections of the states", "program": "our DFT code", "known_error": "In our tests on 61 crystals, our DFT code and VASP agreed within 0.05 eV on a centre and 1 point on a share nine times in ten, but another choice of orbitals often changes a share by 10 to 60% of itself, and typically moves a centre by 0.1 eV, or by 0.3 for an early metal's d and 0.7 for a metal's p."}, "notes": ["Our DFT code projects the states on free atoms' orbitals, made orthogonal by Löwdin's method, and our own script averages over energy, so counts and shares are approximate.", "A shell's centre is the mean energy of the middle 80% of its filled states, over all its element's atoms, and its marks are the means around their 10% and 90% points. Its count includes its share of the bonds, so a formally empty shell has one too.", "Energies are from the Fermi level, and states are counted down to −12 eV, or −17 for Y 4d and Sc 3d. A shell may have gaps between its marks, so its centre is a mean and needn't be a level. Weight in a distant band can pull a mark far out, and the centre too.", "Densities of states are of both spins, and are converged to about 5%, except beside narrow peaks and in dips. Those at the Fermi level are averaged over about 0.1 eV, so beside a steep edge they take in its tail.", "The rest of the states lies in shells that aren't named, such as most elements' outer s, or in no orbital, as between the atoms. Most metals' empty p shells aren't projected on, so their neighbours' counts and shares take in part of that weight.", "The d shells of Y and Sc are wide enough to take in part of the neighbours' states, so their weight in the filled states and at the Fermi level can be too high.", "These states are calculated without spin–orbit coupling, which would split Ir 5d."], "structure": {"cell": {"a": 11.438, "b": 4.196, "c": 10.36, "beta": 118.41}, "sites": [["Y", "4i", 0.0242, 0, 0.1919], ["Y", "4i", 0.1816, 0, 0.5962], ["Sc", "4i", 0.2901, 0, 0.1277], ["Ir", "4i", 0.3641, 0, 0.9174], ["Ir", "4i", 0.4705, 0, 0.6075]], "relaxed_in": "r²SCAN", "starting_structure": "a calculated one from the Alexandria database"}, "values": {"filled_shells": {"Y 4d": {"electrons_per_atom": 2.0, "centre_eV": -2.46, "lower_mark_eV": -4.2, "upper_mark_eV": -0.4}, "Sc 3d": {"electrons_per_atom": 1.8, "centre_eV": -2.23, "lower_mark_eV": -3.8, "upper_mark_eV": -0.4}, "Ir 5d": {"electrons_per_atom": 8.1, "centre_eV": -2.73, "lower_mark_eV": -3.8, "upper_mark_eV": -1.4}}, "states_at_the_fermi_level_per_eV_per_atom": 0.49, "mean_states_per_eV_per_atom_in_ranges_from_the_fermi_level": {"−1.5 to 0 eV": 0.54, "−0.3 to 0 eV": 0.49, "0 to 0.3 eV": 0.62, "0 to 1.5 eV": 0.9}, "shares_at_the_fermi_level_percent": {"Y 4d": 45, "Ir 5d": 17, "Sc 3d": 16, "the rest": 22}, "states_at_the_fermi_level_per_eV_per_atom_of_its_element": {"Y 4d": 0.55, "Sc 3d": 0.39, "Ir 5d": 0.21}}, "ground_state": {"method": "r²SCAN", "program": "our DFT code", "energy_above_hull_meV_per_atom": 57, "magnetic_order": "none"}, "notes_on_the_results": {"notes": ["Within 1.5 eV of the Fermi level the density of states, per eV and atom and averaged over about 0.1 eV, is highest (1.14) at +0.60 eV. Within 1.5 eV of the Fermi level it is lowest (0.45) at −0.10 eV."]}, "run_times": {"this_property": ["Our DFT code, r²SCAN single point with density of states (10 atoms, 9×9×9 k-mesh, 17×17×17 k-mesh for the density of states): 2.1 min on 16 vCPUs (AMD EPYC)."]}}